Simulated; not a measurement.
{"formula": "FeW3(PO4)6", "space_group": "P1", "property": "electronic permittivity and Born charges", "method": {"name": "HSE06 perturbation theory, with the ions held, on the structure from r²SCAN+U (U = 2.5 eV on Fe and 3 eV on W), in its magnetic order", "program": "dft", "known_error": "In our tests of HSE06 on 15 magnetic insulators, beside four in which it gave no value or didn't finish, the electronic permittivity was typically 6% from the measured one, and no crystal's mean error was much over 10%, except in two compounds of Eu, whose values were 20 and 51% too high, but no tested crystal had a moment on a 4d or 5d metal."}, "notes": ["The indices and the reflectance, at normal incidence, hold well below the gap and above the vibrations, and the polarisability is by Clausius and Mossotti's relation. A single permittivity is a mean over directions, and the single index and the reflectance follow from the mean electronic permittivity. The principal indices are listed lowest first, and the birefringence is their spread.", "Tensors have x along a and y in the plane of a and b, and a Born tensor is that of the atom at its site's listed position, with a row for each direction of the field. An element's sites are numbered in the structure's order.", "The structure's stability wasn't tested in HSE06.", "The values leave out spin–orbit coupling.", "The remaining notes are on the crystal's structure and ground state.", "The gap in r²SCAN+U may be too narrow, but a U on Mo or W can also open a gap in a crystal that is really a metal.", "The magnetic orders were compared without spin–orbit coupling, which is strong on W, and can change which is lowest.", "r²SCAN+U can choose the wrong magnetic order, or give one to a crystal that really has none.", "With a U, an order of the d orbitals can distort a crystal far more than it really does."], "caution": "Some of these results are doubtful; see the notes after them.", "structure": {"cell": {"a": 8.557, "b": 8.57, "c": 8.818, "alpha": 118.71, "beta": 90.03, "gamma": 119.8}, "sites": [["Fe", "1a", 0, 0, 0], ["W", "1a", 0.2133, 0.4262, 0.6469], ["W", "1a", 0.5029, 0.9986, 0.496], ["W", "1a", 0.7132, 0.4202, 0.1384], ["P", "1a", 0.1127, 0.4914, 0.3124], ["P", "1a", 0.3198, 0.2095, 0.8195], ["P", "1a", 0.3873, 0.2086, 0.3151], ["P", "1a", 0.6088, 0.9307, 0.8274], ["P", "1a", 0.8272, 0.9311, 0.3204], ["P", "1a", 0.8892, 0.4962, 0.8181], ["O", "1a", 0.0803, 0.5217, 0.794], ["O", "1a", 0.1156, 0.3176, 0.1526], ["O", "1a", 0.1399, 0.4982, 0.4872], ["O", "1a", 0.1609, 0.0497, 0.8445], ["O", "1a", 0.2143, 0.0482, 0.153], ["O", "1a", 0.2638, 0.7107, 0.3474], ["O", "1a", 0.291, 0.3699, 0.8145], ["O", "1a", 0.3492, 0.3348, 0.4909], ["O", "1a", 0.3578, 0.0952, 0.6437], ["O", "1a", 0.4499, 0.7147, 0.7941], ["O", "1a", 0.4515, 0.0852, 0.3506], ["O", "1a", 0.508, 0.3572, 0.9822], ["O", "1a", 0.5574, 0.3815, 0.3014], ["O", "1a", 0.5567, 0.9311, 0.6573], ["O", "1a", 0.6004, 0.104, 0.9928], ["O", "1a", 0.6331, 0.8876, 0.343], ["O", "1a", 0.7394, 0.2904, 0.6375], ["O", "1a", 0.7968, 0.9612, 0.8471], ["O", "1a", 0.821, 0.7325, 0.2809], ["O", "1a", 0.8538, 0.9688, 0.1702], ["O", "1a", 0.8623, 0.4552, 0.9699], ["O", "1a", 0.8918, 0.6854, 0.8523], ["O", "1a", 0.9181, 0.4651, 0.276], ["O", "1a", 0.9847, 0.1245, 0.5046]], "relaxed_in": "r²SCAN+U (U = 2.5 eV on Fe and 3 eV on W)", "starting_structure": "a calculated one from the Materials Project"}, "values": {"electronic_permittivity": 3.4, "refractive_index": 1.84, "principal_refractive_indices": [1.828, 1.844, 1.858], "birefringence": 0.031, "reflectance_below_the_gap": 0.088, "electronic_polarisability_Å3_per_formula_unit": 49.5, "electronic_permittivity_tensor": [[3.43, 0.03, 0.03], [0.03, 3.41, -0.01], [0.03, -0.01, 3.35]], "born_charges_e": [{"site": "Fe", "mean": 4.35, "tensor": [[4.42, -0.34, -0.15], [0.31, 4.38, -0.1], [0.07, 0.04, 4.26]]}, {"site": "W1", "mean": 6.65, "tensor": [[7.24, -0.27, -0.57], [0.36, 6.39, -0.2], [-0.36, 0.06, 6.32]]}, {"site": "W2", "mean": 6.59, "tensor": [[6.47, -0.46, 0.53], [-0.1, 6.92, -0.45], [0.17, -0.31, 6.39]]}, {"site": "W3", "mean": 6.66, "tensor": [[6.97, -0.65, 0.6], [0.41, 6.16, -0.04], [0.57, -0.14, 6.85]]}, {"site": "P1", "mean": 4.78, "tensor": [[4.98, 0.24, 0.93], [-0.57, 4.94, -0.07], [1.58, 0.83, 4.42]]}, {"site": "P2", "mean": 4.67, "tensor": [[5.36, -0.06, 0.05], [-0.55, 4.27, -0.26], [0.67, -1.41, 4.37]]}, {"site": "P3", "mean": 4.82, "tensor": [[5.32, 0.17, -0.6], [-0.59, 4.8, -0.49], [-0.13, -1.82, 4.34]]}, {"site": "P4", "mean": 4.71, "tensor": [[4.2, 0.31, 0.42], [-0.76, 5.36, 0.15], [0.92, 0.79, 4.57]]}, {"site": "P5", "mean": 4.68, "tensor": [[4.74, 0.52, -0.16], [-0.19, 4.97, 0.9], [-1.54, 0.56, 4.33]]}, {"site": "P6", "mean": 4.6, "tensor": [[4.84, 0.89, -0.38], [0.16, 4.68, 0.48], [-1.46, 0.04, 4.29]]}, {"site": "O1", "mean": -2.48, "tensor": [[-4.41, -0.31, 1.59], [-0.77, -1.19, 0.28], [1.82, 0.04, -1.83]]}, {"site": "O2", "mean": -1.86, "tensor": [[-1.57, 0.39, 0.42], [0.54, -1.92, -0.87], [0.31, -0.78, -2.1]]}, {"site": "O3", "mean": -2.1, "tensor": [[-1.47, 0.73, -0.87], [0.74, -2.33, 1.66], [-0.78, 1.21, -2.51]]}, {"site": "O4", "mean": -1.98, "tensor": [[-2.06, -1.13, 0.5], [-0.87, -2.38, 0.61], [0.49, 0.97, -1.5]]}, {"site": "O5", "mean": -1.86, "tensor": [[-2.22, -0.12, -0.87], [0.06, -1.22, 0.08], [-0.9, 0.08, -2.14]]}, {"site": "O6", "mean": -2.31, "tensor": [[-1.51, -1.14, -0.82], [-0.97, -3.62, -1.27], [-0.98, -1.69, -1.79]]}, {"site": "O7", "mean": -2.26, "tensor": [[-2.38, 1.78, -0.77], [1.31, -2.72, 1.07], [-0.89, 1.44, -1.68]]}, {"site": "O8", "mean": -2.39, "tensor": [[-3.34, 0.01, 2.2], [0.23, -1.07, -0.07], [1.7, 0.19, -2.74]]}, {"site": "O9", "mean": -2.08, "tensor": [[-2.85, 0.1, 1.61], [0.29, -1.0, -0.04], [1.2, 0.19, -2.38]]}, {"site": "O10", "mean": -2.36, "tensor": [[-1.48, -1.05, -0.49], [-1.09, -3.91, -1.24], [-0.74, -1.53, -1.67]]}, {"site": "O11", "mean": -2.57, "tensor": [[-2.5, 1.73, -0.95], [1.56, -3.31, 1.29], [-1.01, 1.65, -1.89]]}, {"site": "O12", "mean": -2.34, "tensor": [[-3.18, 0.11, -1.89], [0.14, -1.08, 0.11], [-1.76, 0.2, -2.75]]}, {"site": "O13", "mean": -2.26, "tensor": [[-2.2, -1.46, 0.75], [-1.36, -2.82, 0.96], [1.09, 1.69, -1.76]]}, {"site": "O14", "mean": -2.31, "tensor": [[-1.37, 0.67, -0.86], [0.93, -2.75, 1.65], [-0.99, 1.44, -2.82]]}, {"site": "O15", "mean": -2.07, "tensor": [[-1.35, 0.48, 0.47], [0.76, -2.35, -1.43], [0.68, -1.25, -2.51]]}, {"site": "O16", "mean": -2.27, "tensor": [[-3.92, -0.43, 1.18], [-0.33, -1.17, 0.12], [1.94, 0.09, -1.74]]}, {"site": "O17", "mean": -2.02, "tensor": [[-1.44, -0.89, -1.03], [-0.68, -2.36, -1.49], [-0.45, -1.08, -2.27]]}, {"site": "O18", "mean": -1.98, "tensor": [[-3.16, 0.14, -0.76], [0.45, -1.26, 0.1], [-1.19, -0.02, -1.52]]}, {"site": "O19", "mean": -2.33, "tensor": [[-1.52, 1.13, 0.45], [1.13, -3.7, -1.35], [0.75, -1.82, -1.77]]}, {"site": "O20", "mean": -1.93, "tensor": [[-1.44, -0.51, 0.59], [-0.34, -2.09, 0.86], [0.58, 0.89, -2.25]]}, {"site": "O21", "mean": -2.06, "tensor": [[-1.56, -0.92, 0.91], [-0.61, -2.17, 1.18], [0.76, 1.43, -2.46]]}, {"site": "O22", "mean": -1.99, "tensor": [[-1.49, 0.63, 0.35], [0.78, -2.96, -0.81], [0.61, -1.05, -1.51]]}, {"site": "O23", "mean": -2.6, "tensor": [[-4.57, 0.5, -1.6], [0.49, -1.14, 0.26], [-2.25, 0.23, -2.1]]}, {"site": "O24", "mean": -2.11, "tensor": [[-1.54, -0.8, -0.78], [-0.84, -2.35, -1.61], [-0.49, -1.18, -2.43]]}]}, "ground_state": {"method": "r²SCAN+U", "program": "dft", "energy_above_hull_meV_per_atom": 3, "magnetic_order": "ferrimagnetic"}, "notes_on_the_results": {"notes": ["Where the gap without exact exchange is narrow or closed, as it is here, HSE06's electronic permittivity can be far off.", "The remaining notes are on the crystal's structure and ground state.", "The crystal's relaxation began in space group R3 with 34 atoms in the primitive cell, and didn't keep that symmetry."]}, "run_times": {"this_property": ["HSE06 single point (34 atoms, 3×3×3 k-mesh, spin-polarised): 32 min on 16 vCPUs (Intel Xeon).", "HSE06 DFPT permittivity and Born charges with their ground state (34 atoms, 3×3×3 k-mesh, further k-points of its own for the field's response, spin-polarised): 46 min on 32 vCPUs (Intel Xeon).", "Together these used 33 vCPU-hours."]}}